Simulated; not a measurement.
{"formula": "RuAsP", "space_group": "P2/m", "property": "relaxed structure and formation energy", "method": {"name": "r²SCAN", "program": "dft", "known_error": "On compounds other than oxides and halides in our tests, it missed measured formation enthalpies by 0.06 eV per atom and volumes by 1.6% on average. Its competing phases and elements may have used any of our builds. Put on one zero, their energies agreed within 0.13 meV per atom in nine of ten, but about one magnetic run in fifty ended in another state."}, "notes": ["A learned potential took the relaxation's first steps, and DFT finished it. No distortion of lower symmetry was looked for, except any that an order of spins or orbitals brings, so the crystal may be unstable against one.", "The hull is built from a list of measured and predicted phases of these elements, in the same method. Most of those were relaxed by a learned potential and then loosely by DFT, which in a few left the potential's cell as it was.", "In our tests the cohesive energies of 22 transition metals missed by 0.4 eV per atom on average, and a compound carries its elements' errors in proportion.", "A label such as Ru1 counts that element's sites, in the structure's order.", "The relaxed crystal is itself among the listed phases, one from the Materials Project."], "caution": "Some of these results are doubtful; see the notes after them.", "structure": {"cell": {"a": 5.278, "b": 2.952, "c": 6.059, "beta": 91.67}, "sites": [["Ru", "1a", 0, 0, 0], ["Ru", "1h", 0.5, 0.5, 0.5], ["As", "2m", 0.1709, 0, 0.6347], ["P", "2n", 0.3358, 0.5, 0.1261]], "relaxed_in": "r²SCAN", "before_relaxation": {"source": "a calculated one from the Materials Project", "space_group": "P2/m", "cell": {"a": 5.327, "b": 2.962, "c": 6.104, "beta": 91.92}, "sites": [["Ru", "1a", 0, 0, 0], ["Ru", "1h", 0.5, 0.5, 0.5], ["As", "2m", 0.1713, 0, 0.6367], ["P", "2n", 0.3366, 0.5, 0.1268]]}}, "values": {"formation_energy_eV_per_atom": -0.531, "energy_above_hull_meV_per_atom": 40, "cohesive_energy_eV_per_atom": 4.71, "band_gap_eV": 0.31, "gap_is_direct": false, "least_direct_gap_eV": 0.95, "density_g_per_cm3": 7.29, "volume_Å3_per_atom": 15.72, "magnetic_order": "none", "dimensions_of_bonding": 3, "is_polar": false, "nearest_neighbours_Å": {"P–P": 2.34, "As–As": 2.4, "Ru–P": 2.4}, "neighbours": {"Ru1": "4 P at 2.41 Å, 2 As at 2.41 Å and 2 Ru at 2.95 Å [RuP₄As₂ octahedron, angles 75 to 105°]", "Ru2": "2 P at 2.40 Å, 4 As at 2.44 Å and 2 Ru at 2.95 Å [RuP₂As₄ octahedron, angles 75 to 105°]", "As": "1 As at 2.40 Å and 3 Ru (1 at 2.41 and 2 at 2.44 Å)", "P": "1 P at 2.34 Å and 3 Ru (1 at 2.40 and 2 at 2.41 Å)"}, "lowest_mixture_of_other_formulas": [{"formula": "RuAs2", "space_group": "Pnnm", "share_of_atoms": 0.5, "formation_energy_eV_per_atom": -0.451, "structure_is_from": "the Materials Project"}, {"formula": "RuP2", "space_group": "Pnnm", "share_of_atoms": 0.5, "formation_energy_eV_per_atom": -0.69, "structure_is_from": "the Materials Project"}], "energy_above_that_mixture_meV_per_atom": 40}, "measured": ["Measured on RuPAs (phase not stated): band gap 0.8 eV.", "Measured on RuPAs (loellingite, Pnnm): density 7.41 g/cm³ (298 K).", "Measured on RuPAs (phase not stated): optical gap 0.8 eV (298 K, approximate, sintered powder, diffuse reflectance)."], "notes_on_the_results": {"notes": ["With a gap as narrow as this crystal's, r²SCAN can put the wrong valley lowest, as it does in Ge.", "Through its 2 As and 4 P, Ru1 shares edges with 2 Ru, and corners with 8 Ru (Ru–P/As–Ru 123 to 127°). Through its 4 As and 2 P, Ru2 shares edges with 2 Ru, and corners with 8 Ru (Ru–P/As–Ru 123 to 127°).", "The formation energy is relative to hcp Ru, black As (not its usual form) and black P (measured enthalpies usually start from red P or else from white P, which lies higher).", "Another structure of this formula, one from OQMD in space group Pmn2_1, lies 34 meV per atom below the crystal. That structure has a formation energy of −0.565 eV per atom and 15.7 Å³ per atom, and is listed with 6 atoms in its primitive cell. On its own mesh of k-points, that structure's gap is 0.8 eV in r²SCAN (a full calculation, which looks between those k-points, may find it up to 1 eV narrower, or closed).", "No moments survive from a start with parallel spins.", "The band gap is indirect, from a point near k = (0.5, 0.14, −0.49) to a point near k = (0, 0.23, 0). The least direct gap lies at a point near k = (0.03, 0.24, −0.26). Here k is in the reciprocal axes of the conventional cell.", "In r²SCAN, a gap as narrow as this crystal's is often half the real one, or less."]}, "run_times": {"relaxation_and_ground_state": ["The learned potential PET-MAD, first guess at the structure, which DFT may not use (6 atoms): 6 s on 4 vCPUs (AMD EPYC).", "r²SCAN single point, 3 runs (6 atoms): from 7 s (480 k-points) to 11 s (378 k-points) on 4 vCPUs, summing to 28 s.", "r²SCAN relaxation (6 atoms, 192 k-points, 6 steps): 8 s on 4 vCPUs (Intel Xeon 6975P-C).", "r²SCAN single point with band energies, 3 runs (6 atoms, 240 k-points): from 8 s (bands at 39 k-points) to 28 s (bands at 348 k-points) on 4 vCPUs, summing to 52 s.", "Together these used 6.3 vCPU-minutes."]}}